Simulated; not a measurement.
{"material": "amorphous Sn₆₂Zn₃₈ oxide", "nominal_atomic_percent": {"O": 61.83, "Sn": 23.66, "Zn": 14.5}, "how_its_cells_were_made": "The learned potential PET-MAD-S 1.6 cooled 6 melts of about 101 atoms (starting temperature 3200 to 3600 K) at 71 to 230 K/ps, with its pressure corrected to DFT's, to 45% of their starting temperature, and then to 300 K in a few ps. VASP, in r²SCAN+rVV10 without spin, then relaxed each glass's atoms and volume at 0 K. Springs kept the hot anions from pairing. So fast a quench leaves more disorder than a real glass has, and the composition may really crystallise or unmix.", "cell": "Number 3 of 6. One cell's values scatter about the glass's.", "atoms_in_the_cell": {"O": 63, "Sn": 24, "Zn": 15}, "structure": {"method": "A learned potential's quench, last relaxed in r²SCAN+rVV10 by our DFT code.", "cubic_cell_side_angstrom": 10.814, "positions_angstrom": {"O": [[10.33, 9.56, 10.62], [7.05, 9.28, 0.64], [9.8, 2.82, 2.76], [2.66, 10.6, 2.78], [0.95, 3.05, 8.03], [2.77, 4.41, 6.43], [3.67, 7.3, 8.12], [4.52, 3.72, 2.42], [6.72, 0.87, 9.9], [9.02, 1.74, 8.55], [0.01, 10.4, 8.17], [6.06, 6.47, 1.7], [6.95, 1.53, 2.42], [4.93, 10.62, 8.15], [8.44, 1.65, 4.65], [2.98, 1.67, 7.04], [10.8, 7.69, 4.81], [10.71, 4.45, 4.51], [4.39, 0.99, 0.57], [6.83, 3.77, 4.65], [8.91, 10.15, 6.11], [0.68, 7.79, 7.92], [2.87, 2.85, 10.04], [2.65, 9.8, 8.27], [7.97, 4.17, 9.09], [10.62, 10.71, 3.02], [4.41, 10.25, 5.59], [4.25, 8.75, 0.11], [0.17, 1.47, 5.91], [3.58, 7.7, 2.84], [8.95, 7.58, 1.6], [8.79, 0.89, 0.84], [2.58, 5.23, 9.02], [1.88, 2.86, 1.49], [10.59, 2.68, 10.41], [8.3, 6.67, 9.89], [4.7, 5.45, 4.47], [1.9, 2.7, 4.36], [5.9, 3.61, 10.5], [8.48, 5.68, 4.37], [8.83, 7.61, 6.67], [9.32, 3.42, 6.53], [8.21, 9.56, 3.35], [7.99, 9.01, 8.82], [4.66, 1.89, 4.7], [2.79, 7.47, 5.82], [6.09, 8.49, 6.98], [2.29, 5.41, 3.51], [1.31, 9.86, 5.68], [10.69, 5.2, 9.74], [6.76, 5.65, 6.98], [2.03, 10.43, 0.06], [3.52, 5.49, 0.64], [8.3, 4.6, 1.14], [5.53, 9.93, 2.51], [6.94, 1.26, 7.12], [0.32, 5.35, 6.83], [5.09, 2.93, 7.82], [6.53, 7.68, 4.34], [5.76, 6.49, 9.57], [1.06, 8.19, 2.43], [0.55, 5.1, 1.44], [1.91, 7.69, 10.58]], "Sn": [[1.88, 7.35, 4.05], [1.36, 4.12, 10.66], [2.65, 8.95, 1.43], [1.11, 9.15, 9.42], [9.9, 3.7, 8.65], [3.81, 6.92, 10.08], [8.86, 0.72, 2.89], [4.07, 8.93, 7.02], [6.57, 5.76, 5.04], [4.21, 5.74, 2.51], [0.82, 3.42, 6.03], [2.0, 6.3, 7.35], [6.89, 5.34, 10.8], [8.67, 8.53, 10.63], [6.26, 0.33, 0.98], [0.97, 3.85, 2.93], [6.78, 2.59, 8.9], [10.51, 8.97, 6.53], [8.8, 3.67, 4.39], [9.03, 1.29, 6.55], [4.9, 1.2, 6.57], [7.26, 7.2, 8.07], [3.11, 3.36, 8.16], [6.81, 8.31, 2.45]], "Zn": [[3.66, 3.7, 4.68], [2.41, 1.08, 1.32], [1.15, 0.39, 4.27], [9.95, 0.71, 10.02], [9.76, 5.89, 0.77], [1.54, 0.41, 7.14], [7.56, 8.88, 5.49], [9.09, 2.88, 0.89], [5.87, 2.73, 3.38], [3.86, 10.55, 9.83], [10.08, 8.76, 2.95], [4.33, 10.79, 3.75], [9.82, 6.19, 5.68], [4.28, 3.06, 0.61], [6.83, 10.38, 8.38]]}}, "density": {"method": "The volume that VASP's r²SCAN+rVV10 gave after the learned potential's quench.", "known_error": "It was 4% from the measured density (root mean square) in 45 oxide glasses and dense films.", "g_per_cm3": 6.35}, "thermal_conductivity": {"method": "Calculated by the harmonic theory of Allen and Feldman, in r²SCAN+rVV10 without spin, by our plane-wave PAW DFT code. That relaxed the cell's atoms again at its volume, to 0.003 eV/Å, and found its force constants by perturbation theory, at 500 eV and Γ. They were interpolated to 4×4×4 wavevectors, with the long-ranged forces of the Born charges. A mode's diffusivity sums its couplings to the others by the heat flux, and we gave that sum's delta function a Gaussian's standard deviation of 1 meV, which is four spacings of the lower half of the modes. The modes have Bose–Einstein statistics, and the structure is frozen at every temperature. Anharmonicity, the long free paths of sound waves, any electrons' heat and a film's interfaces are left out.", "known_error": "It usually reads low, and it failed its check on films. For about 55 bulk oxide glasses at room temperature, it gave a median 0.8 of the measured value, and 0.65 to 1.1 for eight in ten. About a quarter of those were measured as diffusivities, which we multiplied by our own heat capacities. For 19 oxide and nitride films the median was 0.8 too, but that range was 0.5 to 1.6, and it predicted the changes between one laboratory's films no better than assuming none. In–Zn and In–Ga–Zn oxides read 0.45 to 0.75, and no oxide of Hf or Zr could be checked. Other temperatures are nearly unchecked, and the cold values can be much lower still, as Si₃N₄'s was at 100 K.", "at_300_k_w_per_m_k": 0.788, "along_x_y_and_z_at_300_k_w_per_m_k": [0.745, 0.769, 0.851], "by_temperature_w_per_m_k": {"100 K": 0.423, "150 K": 0.567, "200 K": 0.668, "250 K": 0.739, "300 K": 0.788, "400 K": 0.848, "500 K": 0.88, "600 K": 0.899}}, "dielectric_response": {"method": "Perturbation theory in r²SCAN+rVV10 by our DFT code, on a shifted 2×2×2 mesh, with the ions' part from the harmonic modes at Γ. One soft mode can dominate that part in a cell.", "known_error": "These weren't themselves checked against measurements. In 356 oxide cells both constants were a median 2% above those of a method in VASP, whose static constant erred by about 25% against measured oxides. That one was 1.6 to 1.8 times too high for five of nine films with much La or Zr, and only 0.4 to 0.6 of the four highest measured constants, those of Nb₂O₅, SrTa₂O₆, LaLuO₃ and a bismuth borate.", "electronic_dielectric_constant": 4.28, "static_dielectric_constant": 16.6, "mean_born_charges_e": {"O": -2.06, "Sn": 4.02, "Zn": 2.23}}, "notes_on_the_results": {"remarks": ["1 of the 6 melts showed Bragg peaks at first, and ended amorphous only when cooled again, faster."]}, "run_times": ["r²SCAN+rVV10 relaxation, perturbation theory with a field and Allen–Feldman sums in our DFT code (102 atoms): 811 s on 16 vCPUs (AMD EPYC)."]}